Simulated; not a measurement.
{"formula": "CaHfO3", "space_group": "R-3", "property": "Seebeck coefficient against doping and temperature", "of": {"carriers": "electrons"}, "method": {"name": "Boltzmann equation at a constant relaxation time, on r²SCAN's bands with spin–orbit coupling", "program": "The DFT code and BoltzTraP2 26.3.1", "known_error": "In our only tests with gaps over 1 eV in r²SCAN, on three oxides and TiCoSb, whose gaps reach 2.2 eV, it fell short of all 14 measured coefficients, typically by a third."}, "notes": ["BoltzTraP2 interpolated the bands from 168 k-points that symmetry leaves distinct, and misses further points near the edges by about 3 meV.", "Each mass is that of one parabolic band with as many electrons and the same conductivity or Seebeck coefficient.", "The values without an axis are for grains of all orientations side by side.", "While one sign of carrier conducts, the coefficient depends on how the relaxation time changes with energy, and not on its length. The second set of values has scattering in proportion to the density of states, which in doped crystals missed measurements by more, nearly always falling short, and sometimes had the wrong sign.", "Doping only moves the Fermi level in the static crystal's bands, which is crude at 10²¹ per cm³. Phonon drag and polarons are left out, and whether the crystal can be so doped or so heated isn't calculated.", "The remaining notes are on the crystal's structure and ground state.", "The gap in r²SCAN is typically 20 to 30% too narrow, by our tests."], "caution": "Some of these results are doubtful; see the notes after them.", "values": {"net_doping_per_cm3": [1e+18, 1e+19, 1e+20, 1e+21], "seebeck_coefficient_microvolt_per_K": {"300 K": [-459, -274, -173, -137], "600 K": [-732, -536, -353, -208], "900 K": [-826, -628, -432, -248]}, "seebeck_coefficient_with_scattering_by_density_of_states_microvolt_per_K": {"300 K": [-373, -185, -37, 83], "600 K": [-547, -350, -162, -7], "900 K": [-646, -448, -253, -78]}, "seebeck_coefficient_by_axis_microvolt_per_K": {"a": {"300 K": [-465, -281, -186, -145], "600 K": [-746, -549, -366, -215], "900 K": [-832, -634, -438, -252]}, "c": {"300 K": [-446, -260, -141, -108], "600 K": [-692, -495, -314, -184], "900 K": [-802, -604, -410, -234]}}, "conductivity_over_relaxation_time_1e18_per_ohm_m_s": {"300 K": [0.042, 0.4, 2.9, 15], "600 K": [0.017, 0.17, 1.6, 13], "900 K": [0.012, 0.12, 1.2, 11]}, "conductivity_over_relaxation_time_by_axis_1e18_per_ohm_m_s": {"a": {"300 K": [0.042, 0.41, 3.0, 18], "600 K": [0.019, 0.19, 1.8, 15], "900 K": [0.014, 0.14, 1.4, 13]}, "c": {"300 K": [0.04, 0.38, 2.5, 9.7], "600 K": [0.013, 0.13, 1.1, 7.7], "900 K": [0.0076, 0.076, 0.74, 6.3]}}, "fermi_level_above_the_conduction_band_bottom_eV": {"300 K": [-0.06, 0.0, 0.08, 0.16], "600 K": [-0.26, -0.14, -0.02, 0.12], "900 K": [-0.49, -0.31, -0.13, 0.06]}, "conductivity_mass_in_electron_masses": {"300 K": [0.68, 0.71, 0.99, 1.9], "600 K": [1.6, 1.7, 1.8, 2.2], "900 K": [2.4, 2.4, 2.4, 2.6]}, "seebeck_mass_in_electron_masses": {"300 K": [0.77, 0.83, 1.6, 5.4], "600 K": [3.2, 3.2, 3.6, 5.2], "900 K": [4.4, 4.4, 4.4, 4.8]}, "highest_power_factor_over_relaxation_time_1e10_W_per_m_K2_s": {"300 K": 28, "600 K": 54, "900 K": 66}, "doping_at_that_power_factor_per_cm3": {"300 K": 1e+21, "600 K": 1e+21, "900 K": 1e+21}, "seebeck_coefficient_at_that_power_factor_microvolt_per_K": {"300 K": -137, "600 K": -208, "900 K": -248}, "gap_of_these_bands_eV": 5.64}, "structure": {"cell": {"a": 5.541, "c": 15.222}, "sites": [["Ca", "6c", 0, 0, 0.1382], ["Hf", "6c", 0, 0, 0.3495], ["O", "18f", 0.0204, 0.3912, 0.9235]], "relaxed_in": "r²SCAN", "starting_structure": "a calculated one from the Open Quantum Materials Database"}, "ground_state": {"method": "r²SCAN", "program": "dft", "energy_above_hull_meV_per_atom": 31, "magnetic_order": "none"}, "notes_on_the_results": {"notes": ["The bands have a gap of 5.64 eV, against a gap of 5.66 eV without spin–orbit coupling.", "Within 0.3 eV of their bottom, the conduction bands have minima at Γ (one valley), at a point near k = (0.62, −0.23, 0.38) (6 valleys, 0.14 eV higher) and at a point near k = (0.27, 0.31, 0.11) (6 valleys, 0.22 eV higher). Here k is in the reciprocal axes of the conventional cell. Valleys with a barrier of under 15 meV between them count as one.", "The highest power factor is sought among the dopings of 10¹⁷ to 10²¹ per cm³ that give the coefficient the carriers' own sign, and leave the Fermi level within 0.5 eV of the gap. At 300, 600 and 900 K it is still rising at one of those limits.", "The remaining notes are on the crystal's structure and ground state.", "The crystal lies 31 meV per atom above another structure of this formula, one from the Materials Project in space group Pnma."]}, "run_times": {"this_property": ["r²SCAN+SOC single point with band energies, 2 runs (10 atoms, 4×4×4 k-mesh): 12 s (bands at 56 k-points) and 22 s (bands at 149 k-points) on 16 vCPUs (AMD EPYC).", "r²SCAN+SOC single point with band energies (10 atoms, 4×4×4 k-mesh, bands at 3 k-points): 13 s on 4 vCPUs (AMD EPYC).", "BoltzTraP2, band interpolation and Boltzmann transport (10 atoms, 12 bands, 168 irreducible k-points): 8 s on 4 vCPUs (AMD EPYC).", "BoltzTraP2, band interpolation and search for valleys (10 atoms, 12 bands, 168 irreducible k-points): 4 s on 4 vCPUs (AMD EPYC).", "Together these used 11 vCPU-minutes."]}}